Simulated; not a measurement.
{"film": "amorphous InGaZnO₄ (cooled at 3 K/ps)", "defect": "one added H", "method": "Plane-wave PAW DFT in VASP 6.6.1, with the potentials In_d, Ga_d_GW, Zn, O and H, at 450 eV, in a periodic amorphous cell of about 72 metal atoms, made self-consistent at the one k-point (¼, ¼, ¼). Each run begins with a rough one in PBEsol, which in a charged cell gives a BRMIX warning, as it starts from neutral atoms. Every run is a single point at a structure that r²SCAN relaxed in our DFT code, in a cell that a learned potential had quenched. A defect's structure is a minimum from a search about one site. It needn't be the lowest there, nor its charge the stable one. The cell has one defect for about 100 O, and a uniform background cancels any charge. Its O are matched to the perfect film's by the least movement, which also names any vacant site, and a distance from the defect is from the nearest of that site and its H. The O K edge is the absorption of X-rays by one O's 1s electron, in the dipole approximation, as the mean of three polarisations. The cell is made self-consistent, without spin, with a whole 1s electron or half of one taken from that O and from the cell, in the meta-GGA r²SCAN or LAK. With that density held, the empty levels are found at four special k-points. A line's energy is its level, plus the cost in total energy of the whole hole in the same functional, plus one constant for each method, which puts crystalline ZnO's highest peak at 537.6 eV, the median of seven published spectra, which span 1.1 eV. Lines are Gaussians, 1 eV wide at half height, and there are no vibrations or excitations of a second electron. Everything is for 528 to 548 eV. The edge is where the cross-section first reaches 0.25 Mb, the mean energy is weighted by it, and a peak is a maximum that stands out by 3% of the highest. An initial-state shift is the depth of r²SCAN's 1s level with no hole, less the mean in the perfect cell. For that, the levels of the half of the atoms that lie furthest from the defect are aligned with the perfect cell's. The O is the hydroxyl's, or at a vacancy the one within 4 Å whose level the vacancy changes most, up or down. It's compared with the O at the same site of the perfect film. A film's spectrum would be the mean over all its O. The initial-state shifts aren't corrected for the charged defect's periodic images or background. In, Ga and Zn count as bonded to O within 2.65, 2.35 and 2.5 Å, and to H within 2.45, 2.2 and 2.25, and H to O within 1.3.", "film's_making": "The film is modelled by 8 cubic, periodic and stoichiometric cells of 168 atoms, with no surface and no hydrogen of their own. A learned potential cooled each from a melt, at 3 K/ps from 1,900 to 700 K, at no pressure. r²SCAN relaxed the cells to zero pressure, though a cube keeps a shear stress of about 1 GPa, and aged them: it put a vacancy (neutral, and +2) or a proton at each O, or a hydride beside each metal atom, relaxed, undid that and relaxed again, and kept any form that was over 0.04 eV lower with no O–O or metal–metal bond. A wider search can still find lower ones. A sputtered or ALD film isn't made so, and its structure may differ.", "known_errors": "At three sites in r²SCAN with a whole hole, a 3×3×3 mesh in place of the four k-points changed the cross-section by 1% on average, and moved the edge and peaks by at most 0.1 eV, though a faint peak can come or go. No larger cell was tried, and no second code has repeated a spectrum.", "lab_check": "Six measured peaks of crystalline β-Ga₂O₃, In₂O₃ and Mg(OH)₂ were compared with our nearest ones. On the scale that we had fixed beforehand, from the highest peaks of ZnO and MgO, r²SCAN's with a whole hole were 1.0 eV off on average, or 30% of the peaks' spacing, which misses our bar of 15%. That matched different peaks of MgO, so after seeing the spectra we set the scale here on ZnO alone. On it the miss is 0.5 eV (15%) with a whole hole in either functional, which is no fresh test. Half a hole does as well on the oxides, but gives no separate first peak in the hydroxide. The heights weren't checked, and we found no measured spectrum of a film like these or of a defect.", "series": "O K edges: added H atoms in amorphous InGaZnO₄ (cooled at 3 K/ps)", "cell": {"name": "cell 3, site 115", "atoms_with_no_defect": "In24 Ga24 Zn24 O96", "side_Å": 12.85, "film's_density_g/cm³": 5.88}, "charge": "+1", "hydrogen_is": "a hydroxyl", "atoms_within_4_Å_of_the_defect_or_described_below,_by_their_numbers_in_this_cell,_xyz_in_Å": "H 168: 0.00 0.00 0.00; O 148: 0.36 -0.83 -0.38; O 162: -1.29 0.42 1.37; Zn 56: -1.45 -1.50 0.91; O 122: -0.94 2.13 -1.16; In 18: 1.75 -1.60 1.20; In 14: 1.75 -0.44 -2.07; In 2: -0.88 2.48 1.09; O 140: 2.09 1.54 -1.28; Zn 53: -1.38 0.65 -2.64; O 134: 1.58 -0.17 2.75; O 114: -0.01 -2.53 1.94; O 166: 3.13 -0.86 -0.36; O 115: 1.09 2.46 1.86; Ga 29: 0.78 2.76 -1.68; Ga 44: -0.96 -2.52 -2.00; O 106: 0.46 0.90 -3.23; O 137: -1.64 -3.00 -0.36; O 153: -2.09 -1.11 -2.52; O 83: 0.65 -2.10 -2.81; Ga 30: 0.74 1.39 3.48; In 21: 3.63 1.35 0.01; In 19: -2.26 0.29 3.26", "O": "atom 148", "is": "a hydroxyl's O", "neighbours_(and_how_many_O_each_metal_has)": "In at 2.22 Å (6 O), In at 2.25 Å (6 O), Zn at 2.32 Å (5 O); H at 0.976 Å", "from_the_defect_Å": 0.98, "in_the_perfect_film": "Ga at 2.02 Å (5 O), In at 2.12 Å (5 O), In at 2.18 Å (6 O), Zn at 2.20 Å (5 O)", "moved_from_there_Å": 0.46, "initial-state_shift_in_r²SCAN_eV": 0.53, "of_which_the_change_from_the_perfect_film_eV": 1.04, "absorption_in_the_perfect_film": {"cross-section_in_Mb_at_every_0.5_eV_from_528_eV": {"r²SCAN, whole hole": "0.00 0.00 0.00 0.00 0.01 0.04 0.11 0.22 0.37 0.57 0.79 0.97 0.93 0.74 0.64 0.66 0.81 0.79 0.69 0.70 0.67 0.59 0.54 0.63 0.81 0.87 0.77 0.61 0.45 0.35 0.31 0.31 0.29 0.26 0.26 0.28 0.31 0.34 0.35 0.36 0.36", "r²SCAN, half a hole": "0.00 0.00 0.00 0.01 0.03 0.08 0.16 0.24 0.37 0.54 0.75 0.97 1.00 0.82 0.68 0.78 0.89 0.82 0.84 0.86 0.77 0.63 0.62 0.80 1.00 1.12 1.07 0.84 0.60 0.46 0.42 0.39 0.34 0.31 0.31 0.34 0.38 0.39 0.40 0.40 0.39", "LAK, whole hole": "0.00 0.00 0.00 0.00 0.01 0.05 0.12 0.24 0.39 0.60 0.85 0.97 0.81 0.66 0.63 0.69 0.81 0.74 0.64 0.67 0.64 0.56 0.51 0.59 0.77 0.83 0.75 0.61 0.45 0.34 0.31 0.30 0.28 0.26 0.26 0.28 0.31 0.34 0.34 0.35 0.36"}, "peaks_in_eV_(and_Mb)": {"r²SCAN, whole hole": "533.7 (0.99), 536.2 (0.83), 540.4 (0.88)", "r²SCAN, half a hole": "533.8 (1.01), 536.0 (0.89), 537.3 (0.87), 540.6 (1.13)", "LAK, whole hole": "533.4 (0.97), 536.1 (0.81), 540.4 (0.83)"}, "edge_eV": {"r²SCAN, whole hole": 531.62, "r²SCAN, half a hole": 531.54, "LAK, whole hole": 531.55}, "mean_energy_eV": {"r²SCAN, whole hole": 538.43, "r²SCAN, half a hole": 538.67, "LAK, whole hole": 538.41}}, "absorption_with_the_defect": {"cross-section_in_Mb_at_every_0.5_eV_from_528_eV": {"r²SCAN, whole hole": "0.00 0.00 0.00 0.00 0.00 0.00 0.00 0.00 0.02 0.06 0.14 0.27 0.48 0.73 1.01 1.27 1.21 1.00 0.86 0.85 0.88 0.92 1.13 1.17 0.92 0.73 0.64 0.58 0.47 0.38 0.34 0.30 0.24 0.22 0.25 0.26 0.25 0.28 0.31 0.34 0.38", "r²SCAN, half a hole": "0.00 0.00 0.00 0.00 0.00 0.00 0.00 0.01 0.04 0.09 0.16 0.26 0.41 0.57 0.73 0.82 0.84 0.84 0.88 0.90 0.86 0.98 1.28 1.42 1.28 1.11 1.05 0.91 0.73 0.63 0.53 0.39 0.31 0.31 0.30 0.28 0.30 0.32 0.36 0.41 0.45", "LAK, whole hole": "0.00 0.00 0.00 0.00 0.00 0.00 0.00 0.00 0.02 0.06 0.13 0.26 0.45 0.72 1.04 1.32 1.25 0.99 0.83 0.81 0.85 0.86 1.01 1.12 0.94 0.73 0.62 0.57 0.48 0.38 0.34 0.30 0.26 0.23 0.25 0.25 0.24 0.27 0.30 0.33 0.37"}, "peaks_in_eV_(and_Mb)": {"r²SCAN, whole hole": "535.6 (1.29), 539.3 (1.20)", "r²SCAN, half a hole": "539.4 (1.42)", "LAK, whole hole": "535.6 (1.34), 539.4 (1.13)"}, "edge_eV": {"r²SCAN, whole hole": 533.43, "r²SCAN, half a hole": 533.45, "LAK, whole hole": 533.48}, "mean_energy_eV": {"r²SCAN, whole hole": 538.99, "r²SCAN, half a hole": 539.65, "LAK, whole hole": 538.99}}, "change_from_the_perfect_film_eV": {"edge": {"r²SCAN, whole hole": 1.81, "r²SCAN, half a hole": 1.91, "LAK, whole hole": 1.93}, "mean energy": {"r²SCAN, whole hole": 0.56, "r²SCAN, half a hole": 0.99, "LAK, whole hole": 0.58}}, "run_times": ["r²SCAN ground state, with core levels and field gradients, in VASP, 2 runs (168 to 169 atoms): 847 to 1,156 s each on 16 vCPUs (AMD EPYC, Intel Xeon).", "r²SCAN single point with a core hole, and its absorption at that density, in VASP, 2 runs (168 to 169 atoms): 2,059 to 2,673 s each on 16 vCPUs (AMD EPYC).", "r²SCAN single point with half a core hole, and its absorption at that density, in VASP, 2 runs (168 to 169 atoms): 1,790 to 2,016 s each on 16 vCPUs (AMD EPYC).", "LAK single point with a core hole, and its absorption at that density, in VASP, 2 runs (168 to 169 atoms): 1,951 to 3,452 s each on 16 vCPUs (AMD EPYC).", "LAK ground state, with core levels and field gradients, in VASP, 2 runs (168 to 169 atoms): 549 to 971 s each on 16 vCPUs (AMD EPYC, Intel Xeon)."]}